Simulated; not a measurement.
{"property": "capture of carriers at a defect's level", "host": "crystalline InGaZnO₄, with Ga and Zn ordered in rows", "formula": "InGaZnO4", "space_group": "P2/m", "defect": "Mg on a site of Zn next to W on a site of In", "symbol": "Mg_Zn–W_In", "level": "(+2/+1)", "lies_on": "site 1 of In's 2 kinds (6 O at a mean 2.19 Å in the crystal)", "series": ["Capture at the levels of Mg_Zn–W_In in crystalline InGaZnO₄, with Ga and Zn ordered in rows", "Capture at the (+2/+1) level of Mg_Zn in crystalline InGaZnO₄, with Ga and Zn ordered in rows, alone and with a neighbouring defect", "Capture at the (+2/+1) level of W_In in crystalline InGaZnO₄, with Ga and Zn ordered in rows, alone and with a neighbouring defect"], "method": "Every value is calculated by DFT, and not measured, in our plane-wave PAW DFT code. Each is under its method's name: the screened hybrid HSE06; DD-r²SCAN, which is r²SCAN with a share of 1/ε∞ = 0.247 of unscreened exact exchange; the middle-range hybrid HISS; or plain r²SCAN, whose gap is too narrow. The cell has 168 sites, on r²SCAN's lattice, with one mean-value k-point and smooth cutoffs centred on 510 eV (HSE06 and HISS) and 540 eV (DD-r²SCAN and r²SCAN). Each charge's start came from a search of many sites, shapes and spins in r²SCAN and HSE06, on an earlier build. HSE06 relaxed those starts. To find two states that a downhill path joins, one charge's structure is then given the other charge and relaxed. Each method relaxed both states at those spins, and followed each along the line through the minima, with closed shells kept unpolarised. Lower electronic states were searched for at both minima's structures, and not at the other points. The points take a looser SCF tolerance than the default, which moved a test's energy by under 0.2 meV. Where the carrier leaves its orbital on the defect, the difference of the two curves is extended as a straight line. Levels have Kumagai and Oba's correction (Phys. Rev. B 89, 195205), and count from that method's own band edges. The ions beyond the cell are added, as a second vibration that a point charge displaces, to the relaxation energies, Huang–Rhys factors, light, barriers and cross-sections. Cross-sections follow Alkauskas, Yan and Van de Walle (Phys. Rev. B 90, 075202), on each method's anharmonic curves. All take HSE06's electron–phonon coupling with the bands within 26 meV of the edge, uncorrected for the cell's charge, and a point charge's Sommerfeld factor at HSE06's harmonic mean mass. That analysis is by our own code. There is no spin–orbit coupling, dispersion term, vibrational entropy or narrowing of the gap by vibrations.", "lab_check": {"result": "This kind missed most of the marks that were set before it was compared with measurements. Only its levels passed. The figures are HSE06's, mostly for Si, Ge and GaN, and no gate oxide or silicon nitride was checked.", "levels": "Passed in HSE06 and DD-r²SCAN, and missed in the other two. 55 of 57 were found, and missed by 0.13 eV on average (10% of the gap), and by up to 0.67. DD-r²SCAN's missed by 0.13, HISS's by 0.18 and r²SCAN's by 0.28. Differences within a host missed by 0.14 eV, which is 90% of their mean size, though those over 0.2 eV had the right sign in 93% of pairs. The only three in oxides (Ga₂O₃ and ZnO) were all about 0.4 eV too shallow (34 to 71% of their depth). HSE06's gaps of GaN and AlN are 8% too narrow, and the other hybrids' 5 to 16% too wide. Oxides' gaps may be further off.", "relaxation_energies": "Missed. 20 were too large by 0.17 eV on average (53% of the measured mean), as an offset and not a factor, and the other hybrids' were larger still. In GaN about 0.07 eV of that comes from how the measured ones are defined. Changes within a host were good to 28%, and those over 0.1 eV had the right sign in 96% of pairs. Ten phonon energies were 37% too low, largely as they leave out the ions beyond the cell.", "light": "Missed. All 16 energies were too low, by 0.45 eV on average (17%; DD-r²SCAN's missed by 12% and HISS's by 11%) and by up to 1.3 in ZnO, though changes over 0.2 eV within a host all had the right sign. Ten widths in GaN were within 11% on average, but their order was unreliable.", "cross_sections": "Missed badly. 30 of 44 got a value. The 16 that release under three times their relaxation energy were off by a median factor of 10, and by up to 10⁵. The other 14 were off by a median factor of about 6,000, and by up to 10¹⁰ or more, nearly all too low, as were all 7 at attractive centres.", "barriers": "Missed. The cross-sections' own had a value for only 11, which missed by 0.02 eV on average, or as much as their size. Of the 16 classical barriers on the curves, 8 were under 0.1 eV, and the rest were 0.12 to 2.3 eV. So a high barrier or a small cross-section here doesn't show that the real capture is slow."}, "known_error": "A random sample, of 69 levels of 25 defects, was repeated in HSE06 in a cell about twice as large, at one k-point. In gaps over 2 eV the levels moved by 0.3% of the gap on average, the relaxation energies by 1.5% of their mean and the barriers by 5% of theirs. In narrower gaps those were 1.3%, 7% and 27%, the last mostly in a few cases. Cross-sections typically moved under twofold, but at worst by over 10⁵ (in Ge). By the later, fuller set of those repeats, about one in nine distances between the minima, and one in seven Huang–Rhys factors, moved by 10% or more. Searching 26 crossings in all coordinates changed their barriers by about 20% of their mean, and lowered 5 by over 0.1 eV. In a small cell, VASP's HSE06 repeated 172 sums of the two relaxation energies to 0.3% of their mean in the wider gaps, and to 0.5% in the narrower. In one more it ended in another electronic state, and was 55% higher. A barrier that rests on an extended curve is rough. Searching 61 defects again, with three times the random moves, found a lower state at 7 of their 183 stable charges (4%).", "definitions": "Q is the mass-weighted distance along the straight line from the higher charge's minimum (x = 0) to the lower's (x = 1). A charge's relaxation energy is its energy at the other's structure above its own minimum. Its phonon energy is from the cell's curvature along Q about that minimum, and its Huang–Rhys factor counts the phonons in its relaxation. A barrier on the curves is the least classical energy at which the two states meet, with the carrier at its band's edge. Tunnelling or a crossing off the line can make a real activation energy far lower, and a repulsive centre's field adds to it. Marcus's is (released − λ)²/4λ, for the mean relaxation energy λ, where the two are within twofold. A capture is inverted if it releases more than the final charge's relaxation energy. Light's energies are vertical ones, between the level and that band's edge. They're given where they lie in the gap and both charges keep the carrier on the defect, and don't show that it glows. A width is at half height, for a Gaussian. It takes one vibration along the line for all those in the cell, and so is narrower than they would give wherever soft and stiff ones both take part. A cross-section is for direct capture by many phonons alone, into one final structure, and is the coefficient over √(3kT/m), with the density-of-states mass. It leaves out capture through excited or hydrogen-like states, other vibrations, Auger capture and light, so a real one can be far larger. The carrier is taken to be in its band, though many oxides trap holes by themselves. A host's atom between the sites, with an empty site beside it, has sometimes just swung aside by about 1 Å, with its bonds whole. A small v is a vacancy.", "notes_with_values_in_HSE06_unless_they_name_another_method": ["Some of these results are doubtful; see the notes after them."], "band_gap_eV": {"HSE06": 3.02, "DD-r²SCAN": 4.08, "HISS": 4.04, "r²SCAN": 1.79}, "level_above_valence_band_eV": {"HSE06": 2.63, "DD-r²SCAN": 3.07, "HISS": 3.04, "r²SCAN": 1.8}, "distance_between_the_minima_u½Å": {"HSE06": 1.87, "DD-r²SCAN": 1.88, "HISS": 1.96, "r²SCAN": 1.67}, "longest_move_of_an_atom_Å": {"HSE06": 0.13, "DD-r²SCAN": 0.13, "HISS": 0.14, "r²SCAN": 0.1}, "part_of_each_relaxation_energy_from_ions_beyond_the_cell_eV": 0.26, "states": [{"charge": 2, "net_spin_μB": 1, "structure_in_HSE06": "One Mg lies on a 5-fold site of Zn, with 5 O at 1.95 to 2.17 Å. One W lies on a 6-fold site of In, with 6 O at 1.92 to 2.05 Å. Those two atoms are 3.60 Å apart.", "relaxation_energy_eV": {"HSE06": 0.94, "DD-r²SCAN": 1.01, "HISS": 1.07, "r²SCAN": 0.82}, "phonon_energy_meV": {"HSE06": 42, "DD-r²SCAN": 44, "HISS": 44, "r²SCAN": 42}, "Huang_Rhys_factor": {"HSE06": 20.0, "DD-r²SCAN": 21.0, "HISS": 22.0, "r²SCAN": 17.0}}, {"charge": 1, "net_spin_μB": 2, "structure_in_HSE06": "One Mg lies on a 5-fold site of Zn, with 5 O at 1.96 to 2.21 Å. One W lies on a 6-fold site of In, with 6 O at 2.02 to 2.13 Å. Those two atoms are 3.57 Å apart.", "relaxation_is_a_rough_one_from_an_extended_curve_in": "HSE06 and r²SCAN", "relaxation_energy_eV": {"HSE06": 0.93, "DD-r²SCAN": 1.03, "HISS": 1.11, "r²SCAN": 0.74}, "phonon_energy_meV": {"HSE06": 41, "DD-r²SCAN": 43, "HISS": 43, "r²SCAN": 40}, "Huang_Rhys_factor": {"HSE06": 20.0, "DD-r²SCAN": 22.0, "HISS": 24.0, "r²SCAN": 16.0}}], "electron_capture": {"reaction": "Mg_Zn–W_In(+2) + e⁻ → Mg_Zn–W_In(+1)", "centre": "attractive", "energy_released_eV": {"HSE06": 0.39, "DD-r²SCAN": 1.02, "HISS": 1.0, "r²SCAN": -0.01}, "barrier_rests_on_an_extended_curve_in": "r²SCAN", "barrier_on_the_curves_eV": {"HSE06": 0.08, "DD-r²SCAN": 0.0, "HISS": 0.0}, "Marcus's_barrier_eV": {"HSE06": 0.08, "DD-r²SCAN": 0.0, "HISS": 0.0, "r²SCAN": 0.2}, "absorbed_light_that_frees_the_carrier_eV": {"HSE06": 1.34, "DD-r²SCAN": 2.03, "HISS": 2.07, "r²SCAN": 0.81}, "doubts_on_the_cross_section": "An attractive centre often captures much faster through its hydrogen-like states.", "direct_multiphonon_cross_section_at_300_K_cm²": {"HSE06": 2.4e-15, "DD-r²SCAN": 5.9e-14, "HISS": 5.2e-14, "r²SCAN": 1.7e-17}, "its_range_among_the_hybrids_in_decades": 1.4, "in_HSE06": {"coupling_eV_per_u½Å": 0.031, "coupling_taken_at": "Mg_Zn–W_In(+1)", "Sommerfeld_factor_at_300_K": 14.0, "coefficient_at_300_K_cm³_per_s": 5.7e-08, "cross_section_cm²": {"150 K": 2.1e-15, "450 K": 2.8e-15}, "its_activation_energy_near_300_K_eV": 0.01}}, "hole_capture": {"reaction": "Mg_Zn–W_In(+1) + h⁺ → Mg_Zn–W_In(+2)", "centre": "repulsive", "energy_released_eV": {"HSE06": 2.63, "DD-r²SCAN": 3.07, "HISS": 3.04, "r²SCAN": 1.8}, "barrier_rests_on_an_extended_curve_in": "DD-r²SCAN and HISS", "Marcus's_barrier_eV": {"HSE06": 0.76, "DD-r²SCAN": 1.02, "HISS": 0.87, "r²SCAN": 0.33}, "emitted_light_eV": {"HSE06": 1.68, "DD-r²SCAN": 2.06, "HISS": 1.98, "r²SCAN": 0.98}, "its_width_at_0_K_eV": {"HSE06": 0.49, "DD-r²SCAN": 0.51, "HISS": 0.51, "r²SCAN": 0.48}, "direct_multiphonon_cross_section_at_300_K_cm²": {"HSE06": "under 1e-24", "DD-r²SCAN": "under 1e-24", "HISS": "under 1e-24", "r²SCAN": 8.2e-23}, "in_HSE06": {"coupling_eV_per_u½Å": 0.0094, "coupling_taken_at": "Mg_Zn–W_In(+1)", "Sommerfeld_factor_at_300_K": 0.00055}}, "agreement_between_methods": {"the_level_lies": {"in the gap's upper half": "HSE06, DD-r²SCAN and HISS", "outside the gap": "r²SCAN"}, "the_lower_barrier_on_the_curves_is": {"the electron's": "HSE06, DD-r²SCAN, HISS and r²SCAN"}, "the_electron's_capture_is": {"not inverted": "HSE06, DD-r²SCAN, HISS and r²SCAN"}, "the_hole's_capture_is": {"inverted": "HSE06, DD-r²SCAN, HISS and r²SCAN"}, "range_of_λ_among_the_hybrids_as_percent_of_its_mean": 15}, "atoms_in_HSE06": {"orbital_that_takes_the_carrier": "By Löwdin's projections at x = 0.5 and one k-point, which can make like atoms differ, it has 70% on W1 (mostly d), and 1% on the half of the atoms that is furthest from the defect.", "bonds_and_near_distances_that_change_most_Å_from_+2_to_+1": ["O1–In2 2.318 → 2.203", "O2–W1 1.921 → 2.029", "O1–W1 1.920 → 2.025", "In3–O2 2.289 → 2.191", "In1–O1 2.348 → 2.256", "O8–W1 2.040 → 2.127"], "columns": "atom | place at x = 0, in Å from the defect's middle | move to x = 1, in Å | moments at x = 0 and 1, in μB | Bader charges likewise", "nearest_atoms": ["Mg1 | -0.81 0.46 1.54 | -0.01 0.00 -0.04 | 0.00 0.01 | 1.75 1.75", "W1 | 0.81 -0.46 -1.54 | 0.00 0.00 0.01 | 0.78 1.57 | 2.92 2.51", "O2 | 2.26 -1.26 -2.51 | 0.12 -0.03 0.00 | 0.00 0.04 | -1.27 -1.31", "O3 | -0.76 2.40 1.75 | -0.01 0.01 0.02 | 0.00 0.00 | -1.42 -1.42", "O4 | 0.88 -0.46 1.86 | 0.00 0.02 -0.02 | 0.00 0.00 | -1.41 -1.42", "O5 | -2.53 -0.50 1.63 | -0.01 -0.01 0.02 | 0.00 0.00 | -1.42 -1.42", "O6 | 0.85 1.30 -2.51 | 0.03 0.02 0.00 | 0.03 0.04 | -1.29 -1.31", "O7 | 0.77 -2.24 -0.58 | -0.02 -0.01 -0.01 | 0.03 0.04 | -1.29 -1.31", "O8 | -0.68 -1.35 -2.62 | -0.09 -0.03 0.00 | 0.03 0.04 | -1.31 -1.32", "O9 | 2.31 0.43 -0.47 | 0.09 0.03 0.00 | 0.03 0.04 | -1.31 -1.32", "O10 | -0.76 0.53 3.71 | 0.00 0.00 -0.01 | 0.00 0.00 | -1.38 -1.38", "In1 | -0.83 2.43 -1.56 | 0.00 -0.04 0.03 | 0.00 0.01 | 1.99 1.98", "In2 | -2.52 -0.50 -1.57 | 0.01 0.01 0.01 | 0.00 0.03 | 1.99 1.97", "In3 | 4.15 -0.43 -1.53 | -0.01 -0.01 -0.01 | 0.00 0.02 | 1.99 1.98"]}, "curves_in_HSE06": {"columns": "x | Q in u½Å | the cell's energy in eV above its own minimum, of Mg_Zn–W_In(+2) | of Mg_Zn–W_In(+1). Brackets mark a point that the curve leaves out, as one charge's electrons are changing their state there or before it, and a dash one that wasn't obtained.", "points": ["-1.76 | -3.29 | 2.444 | –", "-1.30 | -2.44 | 1.408 | –", "-0.87 | -1.63 | 0.613 | –", "-0.44 | -0.82 | 0.150 | (0.876)", "0.00 | 0.00 | 0.000 | (0.624)", "0.25 | 0.47 | 0.046 | 0.384", "0.50 | 0.93 | 0.179 | 0.174", "0.75 | 1.40 | 0.393 | 0.044", "1.00 | 1.87 | 0.682 | 0.000", "1.45 | 2.70 | 1.372 | 0.140", "1.92 | 3.59 | 2.359 | 0.599", "2.41 | 4.51 | (3.652) | 1.398", "2.93 | 5.48 | – | 2.598"]}, "host_crystal": {"primitive_cell_Å": ["6.6346 0.0248 0.0275", "-1.6479 2.8543 0.0000", "1.6985 0.9806 8.6074"], "supercell_matrix": [[-2, -3, 1], [0, 3, -1], [-1, -3, -1]], "nearest_image_Å": 13.2, "means_over_directions_in_r²SCAN": {"optical_permittivity": 4.05, "static_permittivity": 11.9, "mean_longitudinal_optical_phonon_meV": 70}, "masses_of_one_band_and_valley_in_HSE06": {"electron": {"density_of_states": 0.25, "harmonic_mean": 0.25}, "hole": {"density_of_states": 2.1, "harmonic_mean": 1.7}}}, "notes_on_the_results": {"notes_with_values_in_HSE06_unless_they_name_another_method": ["In r²SCAN the level lies outside the gap, so one of the two charges would give up its carrier to a band."]}, "run_times": ["HSE06 relaxation and search for lower electronic states in our DFT code, 3 runs (168 atoms): 52 to 69 s each on one H100.", "HSE06 in our DFT code: both charges' relaxations, the points of both curves, and the searches for lower electronic states (168 atoms): 372 s on one H100.", "HSE06 relaxation of the perfect supercell, and band edges in the primitive cell, in our DFT code (168 atoms): 20 s on one H200.", "HSE06 electron–phonon couplings with the band edges in our DFT code (168 atoms): 262 s on one H100.", "DD-r²SCAN in our DFT code: both charges' relaxations, the points of both curves, and the searches for lower electronic states (168 atoms): 518 s on one H100.", "DD-r²SCAN relaxation of the perfect supercell, and band edges in the primitive cell, in our DFT code (168 atoms): 27 s on one H200.", "HISS in our DFT code: both charges' relaxations, the points of both curves, and the searches for lower electronic states (168 atoms): 501 s on one H100.", "HISS relaxation of the perfect supercell, and band edges in the primitive cell, in our DFT code (168 atoms): 41 s on one H200.", "r²SCAN in our DFT code: both charges' relaxations, the points of both curves, and the searches for lower electronic states (168 atoms): 1,550 s on 32 vCPUs (Intel Xeon 6975P-C).", "r²SCAN relaxation of the perfect supercell, and band edges in the primitive cell, in our DFT code (168 atoms): 18 s on 32 vCPUs (AMD EPYC)."]}